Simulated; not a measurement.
{"formula": "Sr3Ag4Sb4", "space_group": "Immm", "property": "electric field gradients and quadrupole couplings", "method": {"name": "r²SCAN+rVV10", "program": "dft", "known_error": "In our tests on 74 crystals, 83 quadrupole couplings of various elements lay typically 10% from the measured ones, and within 25% four times in five, though small ones can be far off."}, "notes": ["The gradients are for atoms at rest. Vzz is the tensor's principal value of largest size. A coupling is the size of eQVzz/h, for the isotope's tabulated quadrupole moment Q (Stone, IAEA, INDC(NDS)-0833, 2021). A site's number counts its element's sites in the structure's order.", "Spin–orbit coupling is left out, which can move the gradients at and beside Sb. In our tests it moved some heavy elements' by next to nothing, and Bi's in Bi₂Se₃ by over half."], "caution": "Some of these results are doubtful; see the notes after them.", "values": {"sites": {"Sr1": {"Vzz_1e21_V_per_m2": 1.47, "asymmetry": 0.62, "isotope": "87Sr", "quadrupole_coupling_size_MHz": 10.8, "highest_NQR_line_MHz": 1.75}, "Sr2": {"Vzz_1e21_V_per_m2": -1.86, "asymmetry": 0.99, "isotope": "87Sr", "quadrupole_coupling_size_MHz": 13.7, "highest_NQR_line_MHz": 2.09}, "Ag": {"Vzz_1e21_V_per_m2": -1.95, "asymmetry": 0.98}, "Sb1": {"Vzz_1e21_V_per_m2": 33.4, "asymmetry": 0.69, "Vzz_axis": "along b (towards a neighbouring Sb)", "isotope": "121Sb", "quadrupole_coupling_size_MHz": 439, "highest_NQR_line_MHz": 122}, "Sb2": {"Vzz_1e21_V_per_m2": -17.2, "asymmetry": 0.1, "Vzz_axis": "along c", "isotope": "121Sb", "quadrupole_coupling_size_MHz": 225, "highest_NQR_line_MHz": 67.4}}}, "structure": {"cell": {"a": 4.844, "b": 7.464, "c": 15.777}, "sites": [["Sr", "2a", 0, 0, 0], ["Sr", "4j", 0.5, 0, 0.369], ["Ag", "8l", 0, 0.3086, 0.3303], ["Sb", "4h", 0, 0.1941, 0.5], ["Sb", "4i", 0, 0, 0.2171]], "relaxed_in": "r²SCAN+rVV10", "starting_structure": "a calculated one, made by putting other elements into a structure from the Materials Project or the Crystallography Open Database and relaxing it with the learned potential PET-OMat"}, "ground_state": {"method": "r²SCAN+rVV10", "program": "dft", "energy_above_hull_meV_per_atom": 7, "magnetic_order": "none"}, "notes_on_the_results": {"notes": ["By Löwdin's projections, Sb1's p orbital along the axis of Vzz holds 1.01 electrons, and the two across it 1.40 each on average; Sb2's p orbital along the axis of Vzz holds 1.42 electrons, and the two across it 1.31 each on average. These counts move charge from anions to cations, so they compare only between sites with like neighbours, and to about 0.03 electron. In our tests such counts followed large changes of a gradient, but not always those of about 10%.", "At Sr1, Sr2 and Ag, a coarser mesh of k-points may change the gradient by up to a quarter, or by 0.04 × 10²¹ V/m² where it is small.", "Where the asymmetry is near 1, Vzz's sign and axis say little."]}, "run_times": {"this_property": ["r²SCAN+rVV10 single point with electric field gradients, 2 runs (11 atoms): 15 s (320 k-points) and 23 s (648 k-points) on 16 vCPUs (AMD EPYC).", "r²SCAN+rVV10 single point (11 atoms, 320 k-points): 20 s on 16 vCPUs (AMD EPYC).", "Together these used 15 vCPU-minutes."]}}